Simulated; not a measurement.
{"compound": "W(C5H5)(CO)3H", "formula": "C8H6O3W", "g_per_mol": 334.0, "ligands_with_charges_guessed_from_their_bond_lengths": {"C5H5": "c1cc[cH-]c1, bound by 5 C", "CO": "[C-]#[O+], bound by 1 C", "H": "[H-], bound by 1 H"}, "crystal": "The start is a measured structure (at 178 K, Burchell et al., 2009, doi:10.1039/b902612f; COD 7001752). As it's used here, it's in P2_1/c and is made of molecules, with 4 C8H6O3W in a primitive cell.", "method": "Plane-wave PAW DFT in VASP 6.6.1, at 520 eV, without spin–orbit coupling. rev-vdW-DF2 relaxed the crystal, with its cell and in its starting symmetry unless a mode at Γ proved clearly unstable, and the free molecule. r²SCAN-D4, r²SCAN+rVV10 and, in all but the dearest crystals, PBE0-D4 are single points on those structures. The compound is taken to stay this crystal and to evaporate whole: melting, other crystal forms, the loss of a ligand and decomposition weren't calculated, so a value doesn't show that it can be sublimed. Each molecule is in a cube that keeps it over 9 Å from its images, with a dipole correction. The crystal's k-mesh is 3×2×2 for its energies, in a primitive cell of 6.8×10.9×11.7 Å. PBE0's exact exchange is cut off at 7 Å in both phases. No larger or smaller molecule was tried in the vapour. Every method shares rev-vdW-DF2's harmonic vibrations. The crystal has no thermal expansion or disorder, which overstates the entropy of sublimation and the pressure. The gas is ideal, with one conformer and any mirror image. Above its melting point the real pressure is the liquid's, which is lower. The vibrations come from finite differences, of 0.015 Å in the gas and 0.015 Å in the crystal, in a cell of 144 atoms at one k-point, with Phonopy and no dipole–dipole correction. Imaginary modes count as real, and none as under 8 cm⁻¹. By our own approximation, each group that can turn has a weak further spring, so that its entropy tends to a free rotor's and doesn't grow without limit.", "known_errors": ["In a check against measurements, rev-vdW-DF2 met our marks for enthalpies and temperatures, but missed our mark for changes between like compounds. They're mostly halides, carbonyls, cyclopentadienyls and β-diketonates, with no amide or alkoxide. Some vibrations, single points and gases' shapes were redone after its first scores.", "On 69 measured crystals the enthalpy's mean error was 13% in rev-vdW-DF2, 13% in r²SCAN-D4, 19% in r²SCAN+rVV10 and 11% in PBE0-D4, with biases of +8%, +3%, +17% and +3%. Part of that is the measurements', as two of one compound differ by 13% on average, in the 39 that have several. In rev-vdW-DF2 the change between 92 like pairs was off by 14 kJ/mol (81% of its mean size), with the right sign in 40 of the 53 changes of 10 kJ/mol or more.", "On 29, the kelvins at which a measured pressure is reached were off by 8%, 12%, 8% and 12%, in that order of methods, and the pressures by a mean 1.0, 1.6, 1.0 and 1.7 powers of ten. For the 16 metal-organics, hypothetical packings included, log10 of the calculated pressure over the measured one averaged +1.2, +1.9, +0.1 and +2.4, and 9 M(acac)3's entropies of sublimation were 12 to 20% too high, which r²SCAN+rVV10's high enthalpies offset.", "Hypothetical packings were off by 24% in 25 enthalpies and 15% in 6 temperatures, in rev-vdW-DF2. The worst temperature, ZrBr4's, was off by -44%.", "A second DFT program, our DFT code, repeated 44 early crystals' static energies on the same structures. It differed by a mean 1.5% in r²SCAN+rVV10, but was always lower in rev-vdW-DF2: by 4 to 7% for compounds with carbon, and by up to 18% for halides.", "In small crystals, 680 eV (six tested) or finer grids (five) moved the static energies by 0.6% at most. Another 3 Å on the least vacuum and the mesh's least repeat (eleven) moved them by up to 0.3%, or 2% in SbI3. A larger cell for the vibrations moved six crystals' entropies by up to 1.6%, and their lowest optical modes by up to 7%, but in 39 whose first cell had forces of over 0.04 eV/Å it moved the entropy by up to 6%, and in 17 of those a low mode by 10 to 58%. ", "For a random 30 early molecules of over 35 atoms, a longer search of the gas's shapes, from another seed, gained at most 0.6 kJ/mol (0.3% of the static energy). "], "spin": {"net_unpaired_electrons": "0", "about": "No other spin of the crystal's own molecule was calculated."}, "sublimation": [{"change": "W(C5H5)(CO)3H, crystal → W(C5H5)(CO)3H, gas", "static_energy_kJ_per_mol": {"rev-vdW-DF2": 90.7, "r²SCAN-D4": 86.3, "r²SCAN+rVV10": 97.6, "PBE0-D4": 87.4, "range": "11.3 kJ/mol, 12% of their mean size"}, "enthalpy_at_298_K_kJ_per_mol": {"rev-vdW-DF2": 85.7, "r²SCAN-D4": 81.3, "r²SCAN+rVV10": 92.5, "PBE0-D4": 82.4, "range": "11.2 kJ/mol, 13% of their mean size"}, "entropy_at_298_K_and_1_bar_J_per_mol_K": 200, "zero_point_change_kJ_per_mol": -2.6}], "vapour_pressure_over_the_crystal": {"°C": [25, 75, 125], "log10_Pa": {"r²SCAN-D4": [1.2, 3.2, 4.7], "r²SCAN+rVV10": [-0.8, 1.5, 3.3], "PBE0-D4": [1.0, 3.1, 4.6]}, "K_at_which_it_is_133_Pa_(1_Torr)": {"rev-vdW-DF2": 336, "r²SCAN-D4": 319, "r²SCAN+rVV10": 364, "PBE0-D4": 323, "range": "45 K, 13% of their mean size"}}, "parts_of_the_first_static_energy_kJ_per_mol": {"parting_the_rigid_molecules_in_rev-vdW-DF2": 92.2, "their_relaxing_in_the_gas_in_rev-vdW-DF2": -1.4, "the_D4_term_of_r²SCAN-D4": 45.7, "the_D4_term_of_PBE0-D4": 81.3}, "in_rev-vdW-DF2": {"mean_bonds_Å": {"measured": {"W–C": 2.207}, "relaxed_crystal": {"W–C": 2.215}, "gas": {"W–C": 2.218}}, "crystal": {"density_g_per_cm3": 2.635, "short_contacts_between_molecules_Å": {"O···H": 2.43, "O···C": 3.02, "H···H": 2.31, "W···O": 3.94}, "lowest_optical_modes_at_Γ_cm-1": "22 27 28 35 35 39 44 45 46 51 53 53", "space_group": "P2_1/c", "hall_symbol": "-P 2ybc", "cell_Å_and_degrees": [6.797, 10.94, 11.962, 90.0, 108.853, 90.0], "fractional_sites": "W 0.4573 0.2418 0.2982; O 0.7949 0.4411 0.4161; O 0.7907 0.0698 0.4716; O 0.6224 0.1071 0.1143; C 0.6713 0.3656 0.3737; C 0.6678 0.1345 0.4072; C 0.5649 0.1573 0.1844; C 0.1865 0.3332 0.3551; C 0.2140 0.2104 0.3974; C 0.1197 0.3292 0.2291; C 0.1636 0.1300 0.2972; C 0.1055 0.2039 0.1930; H 0.2133 0.4154 0.4091; H 0.2629 0.1820 0.4896; H 0.0868 0.4075 0.1698; H 0.1675 0.0307 0.3001; H 0.0553 0.1699 0.1027; H 0.5097 0.3431 0.1988"}, "gas": {"W(C5H5)(CO)3H": {"search": "The learned potential OrbMol-v2 relaxed 24 shaken starts, with any groups turned, and no other isomer tried. DFT relaxed the shape that it has in the crystal's start, and the potential's lowest. They ended within 0.3 kJ/mol. One ring was then turned halfway to its next atom and it was relaxed again, which gained under 0.3 kJ/mol, if anything.", "ligand_atoms_at_bonding_distance": "W has 8 C and 1 H", "dipole_D": 5.15, "symmetry_within_0.3_Å": {"symmetry_number": 1}, "lowest_modes_cm-1": "29 79 82 87 92 96 312 322 353 410 433 458", "structure_Å": "W 0.064 -0.082 0.027; O 2.134 1.118 2.071; O -1.803 1.991 1.498; O -1.788 -2.076 1.607; C 1.341 0.672 1.339; C -1.110 1.222 0.955; C -1.098 -1.315 1.051; C -0.328 -1.132 -2.057; C 1.087 -1.044 -1.902; C -0.851 0.196 -2.107; C 1.445 0.335 -1.851; C 0.251 1.107 -1.979; H -0.904 -2.051 -2.134; H 1.773 -1.884 -1.827; H -1.894 0.466 -2.249; H 2.453 0.727 -1.742; H 0.192 2.192 -2.006; H 0.970 -1.310 0.849"}}}, "run_times": ["r²SCAN single point on a molecule, to choose its spin, in VASP (18 atoms): 47 s on 16 vCPUs (AMD EPYC).", "rev-vdW-DF2 relaxation of a crystal and its cell in VASP (72 atoms): 1,452 s on 16 vCPUs (AMD EPYC).", "rev-vdW-DF2 force constants of a crystal by finite differences in VASP, 2 runs (144 atoms): 3,719 to 3,769 s each on 16 vCPUs (AMD EPYC, Intel Xeon).", "phonons and free energies from the force constants, in Phonopy (72 atoms): 4 s on 4 vCPUs (Intel Xeon).", "single points on a crystal, up to r²SCAN+rVV10, in VASP (72 atoms): 309 s on 16 vCPUs (Intel Xeon).", "single points on a crystal, up to PBE0, in VASP (72 atoms): 4,163 s on 16 vCPUs (AMD EPYC).", "rev-vdW-DF2 single point on a molecule in its crystal's shape, in VASP (18 atoms): 90 s on 16 vCPUs (AMD EPYC).", "a search of a molecule's shapes, with the learned potential OrbMol-v2 (18 atoms): 44 s on 8 vCPUs (AMD EPYC).", "rev-vdW-DF2 relaxation of a molecule in VASP, 3 runs (18 atoms): 757 to 1,808 s each on 16 vCPUs (AMD EPYC, Intel Xeon).", "rev-vdW-DF2 force constants of a molecule by finite differences in VASP, 2 runs (18 atoms): 1,511 to 1,526 s each on 16 vCPUs (AMD EPYC, Intel Xeon).", "single points on a molecule, up to r²SCAN+rVV10, in VASP (18 atoms): 280 s on 16 vCPUs (AMD EPYC).", "single points on a molecule, up to PBE0, in VASP (18 atoms): 263 s on 16 vCPUs (Intel Xeon)."]}